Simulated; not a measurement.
{"formula": "TeSe2", "space_group": "C2", "property": "large polarons", "method": {"name": "r²SCAN+rVV10, by Fröhlich's model and Feynman's solution of it, from the band masses, the Born charges and the vibrations at Γ, with the response to a field in r²SCAN", "program": "dft", "known_error": "In our tests on six simple semiconductors and halides, the electrons' coupling lay within 20% of the value that follows from measurements in five (listed by Devreese, arXiv:cond-mat/0004497) and was half of it in CuCl (whose measured phonon we took from memory), and holes, edges of d or f bands and compounds of Pb, Bi or Po weren't tested."}, "notes": ["Spin–orbit coupling is left out. Where an edge is made of the levels of Te or Se, other than s levels, it can change that carrier's mass severalfold, and the other values change with the mass.", "Masses are in electron masses, at the polar phonons' energy from each band edge, and α is the Fröhlich coupling. The model leaves out short-range forces, which can trap a carrier whatever its α.", "Here k is in the reciprocal vectors of the cell that is given.", "The remaining notes are on the crystal's structure and ground state.", "Without spin–orbit coupling, a narrow gap in r²SCAN+rVV10 of a compound of Sb, Te, Hg or Tl can be too wide as well as too narrow."], "caution": "Some of these results are doubtful; see the notes after them.", "values": {"electron_frohlich_coupling": 0.15, "electron_polaron_binding_meV": 2.4, "electron_polaron_mass_m_e": 0.15, "hole_frohlich_coupling": null, "hole_polaron_binding_meV": null, "hole_polaron_mass_m_e": null, "mean_longitudinal_polar_phonon_meV": 16}, "structure": {"cell": {"a": 7.601, "b": 4.257, "c": 5.345, "beta": 91.11}, "sites": [["Te", "2a", 0, 0, 0], ["Se", "4c", 0.1157, 0.6172, 0.6599]], "relaxed_in": "r²SCAN+rVV10", "starting_structure": "a calculated one from the Alexandria database"}, "ground_state": {"method": "r²SCAN+rVV10", "program": "dft", "energy_above_hull_meV_per_atom": 0, "magnetic_order": "none"}, "notes_on_the_results": {"notes": ["ε∞ is 15.87 and ε₀ is 19.8, and 1/ε∞ − 1/ε₀, as a mean over directions, is 0.0130. The longitudinal polar modes that screen most lie between 14 and 17 meV.", "Electrons, at a point near k = (1, 0.33, −0.5): the conductivity mass is 0.14, and α uses ⟨√m⟩² = 0.15. Summed over the polar modes, α is 0.15, and with a mean phonon of 16 meV the length √(ħ/2mω) is 39.8 Å. The polaron is bound by 2.4 meV, and its mass is 0.15.", "Holes, at a point near k = (0.83, 0.37, 0.47): the conductivity mass is 0.30, and α uses ⟨√m⟩² = 0.40. Summed over the polar modes, α is 0.23, and with a mean phonon of 16 meV the length √(ħ/2mω) is 24.2 Å. The polaron is bound by 3.8 meV, and its mass is 0.32. With the band's anisotropy, the coupling is taken to add to the polaron's mass as α = 0.33 would in a round band. By direction and band, the masses run from about 0.13 to 1.2 or more, so one mass stands for them only roughly. None of these numbers for the holes counts as a value, since in r²SCAN+rVV10 another valley at a point near k = (1, 0.19, −0.5), or a flat stretch of the band, lies within 0.05 eV of their edge, and the model leaves that out.", "With so narrow a calculated gap, ε∞ and a light band's mass can be far off, and the polarons' values with them.", "The remaining notes are on the crystal's structure and ground state.", "The crystal's relaxation began in space group P1 with 6 atoms in the primitive cell, and ended within 0.03 Å of the higher symmetry of space group C2."]}, "run_times": {"this_property": ["r²SCAN+rVV10 finite-difference Γ-point phonons with their ground state (3 atoms, 240 k-points): 11 s on 16 vCPUs (AMD EPYC).", "r²SCAN DFPT permittivity and Born charges with their ground state (3 atoms, 240 k-points, further k-points of its own for the field's response): 25 s on 16 vCPUs (AMD EPYC).", "r²SCAN+rVV10 single point with band energies, 8 runs (3 atoms, 120 k-points): from 4 s (bands at 1 k-point) to 21 s (bands at 196 k-points) on 4 vCPUs, summing to 79 s.", "Together these used 15 vCPU-minutes."]}}